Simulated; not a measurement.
{"formula": "Sc5PS5", "space_group": "C2/m", "property": "band gap", "method": {"name": "HSE06, without phonons or spin–orbit coupling", "program": "dft", "known_error": "In our tests HSE06 closed several narrow gaps, of up to 0.3 eV, and an optical one of 0.75 eV. A zero can also be false where the real crystal has a lower symmetry."}, "notes": ["The calculation keeps the crystal's symmetry, so it could miss a gap that needs orbitals or charges to order, or atoms to pair."], "structure": {"cell": {"a": 11.688, "b": 5.209, "c": 7.362, "beta": 108.35}, "sites": [["Sc", "2a", 0, 0, 0], ["Sc", "4i", 0.3367, 0, 0.6655], ["Sc", "4i", 0.3406, 0, 0.1738], ["P", "2b", 0, 0.5, 0], ["S", "2d", 0, 0.5, 0.5], ["S", "4i", 0.1698, 0, 0.3327], ["S", "4i", 0.171, 0, 0.8391]], "relaxed_in": "r²SCAN", "starting_structure": "a calculated one from the Alexandria database"}, "values": {"band_gap_eV": 0.0}, "ground_state": {"method": "r²SCAN", "program": "dft", "energy_above_hull_meV_per_atom": 0, "band_gap_eV": 0.0, "magnetic_order": "none"}, "run_times": {"this_property": ["HSE06 single point with band energies (11 atoms, 75 k-points, bands at 11 k-points): 4.0 min on 16 vCPUs (AMD EPYC)."]}}